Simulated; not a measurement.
{"formula": "AgAu3InGa", "space_group": "P2_1/m", "property": "relaxed structure and formation energy", "method": {"name": "r²SCAN", "program": "dft", "known_error": "On alloys and other crystals with few anions or none in our tests, it missed measured formation enthalpies by 0.05 eV per atom and volumes by 1.5% on average. Its competing phases and elements may have used any of our builds. Put on one zero, their energies agreed within 0.13 meV per atom in nine of ten, but about one magnetic run in fifty ended in another state."}, "notes": ["The values with spin–orbit coupling rest on a further run, with no atom moved. All the others leave it out.", "The hull is built from a list of measured and predicted phases of these elements, in the same method. Most of those were relaxed by a learned potential and then loosely by DFT, which in a few left the potential's cell as it was.", "In our tests the cohesive energies of 22 transition metals missed by 0.4 eV per atom on average, and a compound carries its elements' errors in proportion.", "The states at the Fermi level are averaged over about 0.1 eV.", "A label such as Au1 counts that element's sites, in the structure's order.", "The formation energy is relative to fcc Ag, fcc Au, tetragonal In and α-Ga.", "Our list of phases has no other structure of this formula, so none was compared."], "structure": {"cell": {"a": 7.26, "b": 3.779, "c": 8.574, "beta": 111.47}, "sites": [["Ag", "2e", 0.1174, 0.25, 0.1187], ["Au", "2e", 0.126, 0.25, 0.4517], ["Au", "2e", 0.5806, 0.25, 0.315], ["Au", "2e", 0.6249, 0.25, 0.9558], ["In", "2e", 0.1584, 0.25, 0.7898], ["Ga", "2e", 0.6625, 0.25, 0.6394]], "relaxed_in": "r²SCAN", "before_relaxation": {"source": "a calculated one from the Alexandria database", "space_group": "P2_1/m", "cell": {"a": 7.102, "b": 3.95, "c": 8.713, "beta": 112.76}, "sites": [["Ag", "2e", 0.1136, 0.25, 0.1199], ["Au", "2e", 0.1288, 0.25, 0.4538], ["Au", "2e", 0.5823, 0.25, 0.3127], ["Au", "2e", 0.6257, 0.25, 0.9541], ["In", "2e", 0.1573, 0.25, 0.7903], ["Ga", "2e", 0.66, 0.25, 0.6385]]}}, "values": {"formation_energy_eV_per_atom": -0.118, "energy_above_hull_meV_per_atom": 74, "cohesive_energy_eV_per_atom": 3.18, "band_gap_eV": 0.0, "states_at_fermi_level_per_eV_per_atom": 0.26, "unenhanced_sommerfeld_coefficient_mJ_per_K2_per_mol_of_atoms": 0.6, "density_g_per_cm3": 13.4, "volume_Å3_per_atom": 18.24, "magnetic_order": "none", "formation_energy_with_spin_orbit_eV_per_atom": -0.12, "band_gap_with_spin_orbit_eV": 0.0, "states_at_fermi_level_with_spin_orbit_per_eV_per_atom": 0.26, "dimensions_of_bonding": 3, "is_polar": false, "nearest_neighbours_Å": {"Au–Ga": 2.62, "Au–In": 2.82, "Ag–Ga": 2.83}, "neighbours": {"Ag": "2 Ga at 2.83 Å, 5 Au at 2.83 to 3.33 Å, 2 Ag at 2.84 Å and 3 In (1 at 2.94 and 2 at 3.06 Å)", "Au1": "2 Ga at 2.72 Å, 3 In (1 at 2.82 and 2 at 3.00 Å), 1 Ag at 2.83 Å and 4 Au (2 at 2.95 and 2 at 3.00 Å)", "Au2": "3 Ga (1 at 2.62 and 2 at 2.71 Å), 5 Au (2 at 2.94, 2 at 3.00 and 1 at 3.21 Å), 2 In at 3.04 Å and 1 Ag at 3.16 Å", "Au3": "1 Ga at 2.82 Å, 3 In (2 at 2.88 and 1 at 3.16 Å), 3 Ag (2 at 2.89 and 1 at 3.33 Å) and 5 Au (2 at 2.91, 2 at 2.94 and 1 at 3.21 Å)", "In": "8 Au at 2.82 to 3.16 Å, 3 Ag (1 at 2.94 and 2 at 3.06 Å) and 1 Ga at 3.35 Å", "Ga": "6 Au at 2.62 to 2.82 Å, 2 Ag at 2.83 Å, 2 Ga at 3.27 Å and 1 In at 3.35 Å"}, "shortest_distances_of_other_pairs_Å": {"In–In": 3.78}, "lowest_mixture_of_other_formulas": [{"formula": "AgAu", "space_group": "P4/mmm", "share_of_atoms": 0.333, "formation_energy_eV_per_atom": -0.079, "structure_is_by_analogy": true}, {"formula": "AuGa", "space_group": "Pnma", "share_of_atoms": 0.333, "formation_energy_eV_per_atom": -0.219, "structure_is_from": "the Materials Project"}, {"formula": "AuIn", "space_group": "Cmcm", "share_of_atoms": 0.333, "formation_energy_eV_per_atom": -0.28, "structure_is_from": "our own calculations"}], "energy_above_that_mixture_meV_per_atom": 74}, "notes_on_the_results": {"notes": ["DFT reaches this structure both by itself and after a learned potential has taken the relaxation's first steps. No distortion of lower symmetry was looked for, except any that an order of spins or orbitals brings, so the crystal may be unstable against one.", "No lower state came from starting with parallel spins.", "Its electrons could fill whole bands, but these overlap the next by at least 1.94 eV."]}, "run_times": {"relaxation_and_ground_state": ["The learned potential PET-MAD, first guess at the structure, which DFT may not use (12 atoms): 13 s on 4 vCPUs (AMD EPYC).", "r²SCAN single point, 3 runs (12 atoms): from 12 s (144 k-points, light settings) to 14 s (50 k-points, spin-polarised) on 4 vCPUs (Intel Xeon), summing to 40 s.", "r²SCAN single point, 3 runs (12 atoms): from 13 s to 18 s (both of those: 144 k-points, spin-polarised, light settings) on 16 vCPUs (Intel Xeon), summing to 49 s.", "r²SCAN relaxation, 5 runs (12 atoms): from 10 s (72 k-points, 6 steps) to 74 s (420 k-points, 8 steps) on 16 vCPUs, summing to 2.5 min.", "r²SCAN single point with band energies (12 atoms, 216 k-points, bands at 276 k-points): 26 s on 16 vCPUs (Intel Xeon).", "r²SCAN single point with density of states (12 atoms, 96 k-points, 768-point k-mesh for the density of states): 26 s on 16 vCPUs (Intel Xeon).", "r²SCAN+SOC single point with density of states (12 atoms, 96 k-points, 768-point k-mesh for the density of states): 69 s on 16 vCPUs (Intel Xeon).", "Together these used 89 vCPU-minutes."]}}